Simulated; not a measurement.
{"formula": "InCrCl6", "space_group": "C2", "property": "magnetic ordering temperature, exchange couplings and magnons", "method": {"name": "r²SCAN+U+rVV10 (U = 1 eV on Cr) fit to collinear orders' energies, with a classical Monte Carlo", "program": "The DFT code and UppASD 6.0.2", "known_error": "On oxides and fluorides with a U it was mostly too low, and came within a quarter of the measured ordering temperature for 7 of 9 in our first test but only 1 of 11 in a second, where it gave 0.1 to 2 times the measured one, and it was far too high for a ferromagnetic iodide."}, "notes": ["These values belong to the calculated collinear order, which may well not be the real one, and another order would have others.", "The couplings are from the energies of collinear orders, with the relaxed crystal held. 16 runs were made, in cells of up to 32 atoms. The k-meshes have 16 to 32 points.", "The model leaves out anisotropy, which can hold a collinear order against a small gain.", "The Curie–Weiss temperature is much rougher than an ordering temperature, and can have the wrong sign where couplings compete.", "A coupling's neighbours are the number of such pairs that an atom of its first site has, on average.", "With the same couplings, quantum spins S would have mean-field and Curie–Weiss temperatures (S + 1)/S times as large as these classical ones.", "With a U the couplings and magnons may still be too strong. Classical spins order too low, which can hide that in the temperature.", "The remaining notes are on the crystal's structure and ground state.", "In our tests on five chlorides and bromides, the gap in r²SCAN with a U was up to 1.5 eV too narrow.", "r²SCAN+U+rVV10 can choose the wrong magnetic order, or give one to a crystal that really has none."], "caution": "Some of these results are doubtful; see the notes after them.", "values": {"neel_temperature_K": null, "mean_field_temperature_K": null, "curie_weiss_temperature_K": -8.8, "model_keeps_the_order": false, "magnon_bandwidth_meV": null, "mean_spins_with_what_they_induce_μB": {"Cr": 3.0}, "chief_couplings": [{"pair": "Cr–Cr", "distance_Å": 6.17, "neighbours": 2, "spins": "parallel", "J_meV": 0.07}, {"pair": "Cr–Cr", "distance_Å": 6.21, "neighbours": 2, "spins": "opposed", "J_meV": -0.42}, {"pair": "Cr–Cr", "distance_Å": 6.21, "neighbours": 4, "spins": "half opposed", "J_meV": -0.38}, {"pair": "Cr–Cr", "distance_Å": 7.17, "neighbours": 2, "spins": "opposed", "J_meV": -0.08}, {"pair": "Cr–Cr", "distance_Å": 8.0, "neighbours": 4, "spins": "half opposed", "J_meV": 0.03}]}, "structure": {"cell": {"a": 6.217, "b": 10.75, "c": 6.172, "beta": 109.23}, "sites": [["In", "2a", 0, 0, 0], ["Cr", "2a", 0, 0.6671, 0], ["Cl", "4c", 0.2234, 0.8236, 0.2393], ["Cl", "4c", 0.2325, 0.663, 0.7657], ["Cl", "4c", 0.2379, 0.5148, 0.2372]], "relaxed_in": "r²SCAN+U+rVV10 (U = 1 eV on Cr)", "starting_structure": "a calculated one from the Open Quantum Materials Database"}, "ground_state": {"method": "r²SCAN+U+rVV10", "program": "dft", "energy_above_hull_meV_per_atom": 7, "magnetic_order": "antiferromagnetic"}, "notes_on_the_results": {"notes": ["They are fitted to E = −Σ J e·e over pairs of unit vectors, so a positive J favours parallel spins. There are 5 couplings, out to 8.0 Å, which take in those of longer bonds. The fit misses the energies by 0.01 meV per spin, where those energies span 1.8 meV per spin.", "All of one atom's couplings add up to: Cr +1.13 meV. In such a sum each counts as positive where it favours this order. In the model, parallel spins lie 1.7 meV per spin above this order, with the structure held.", "Cooled in UppASD, the model ends in a spiral or canted state, 0.16 meV per spin below this order. That gain is 22.6% of the cooled state's energy. In that state the Cr–Cr pairs at 6.21 Å that are parallel in this order have a mean cosine of −0.38, and the Cr–Cr pairs at 6.21 Å that are opposed in this order have a mean cosine of −0.56.", "In a classical Monte Carlo (UppASD) the cooled state orders at 2.9 K, against 5.6 K in mean field. Since that state isn't the collinear order that was calculated, neither of its temperatures is given as a value."]}, "run_times": {"this_property": ["r²SCAN+U+rVV10 single point, 16 runs (spin-polarised): from 8 s (16 atoms, 32 k-points) to 28 s (32 atoms, 16 k-points) on 16 vCPUs, summing to 4.3 min.", "UppASD, classical Heisenberg Monte Carlo temperature scan with the model's ground state (2 spins and 14 couplings per cell, supercells of some thousands of spins): 26 s on 16 vCPUs (AMD EPYC).", "Together these used 75 vCPU-minutes."]}}